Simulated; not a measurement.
{"formula": "Li2Tl2GeTe4", "space_group": "Fmm2", "property": "orbital make-up of the electronic states", "method": {"name": "r²SCAN+rVV10, with Löwdin's projections of the states", "program": "our DFT code", "known_error": "In our tests on 61 crystals, our DFT code and VASP agreed within 0.05 eV on a centre and 1 point on a share nine times in ten, but another choice of orbitals often changes a share by 10 to 60% of itself, and typically moves a centre by 0.1 eV, or by 0.3 for an early metal's d and 0.7 for a metal's p."}, "notes": ["Our DFT code projects the states on free atoms' orbitals, made orthogonal by Löwdin's method, and our own script averages over energy, so counts and shares are approximate.", "A shell's centre is the mean energy of the middle 80% of its filled states, over all its element's atoms, and its marks are the means around their 10% and 90% points. Its count includes its share of the bonds, so a formally empty shell has one too.", "Energies are from the valence-band top, and states are counted down to −17 eV. A shell may have gaps between its marks, so its centre is a mean and needn't be a level. Weight in a distant band can pull a mark far out, and the centre too.", "The shares of the highest filled and the lowest empty state are means over any states that are degenerate with them. Those within 0.3 eV can differ, since a flatter band nearby can outweigh that state.", "The rest of the states lies in shells that aren't named, such as most elements' outer s, or in no orbital, as between the atoms. Most metals' empty p shells aren't projected on, so their neighbours' counts and shares take in part of that weight.", "These states are calculated without spin–orbit coupling, which would split Te 5p and Tl 6p.", "The remaining notes are on the crystal's structure and ground state.", "Without spin–orbit coupling, a narrow gap in r²SCAN+rVV10 of a compound of Sb, Te, Hg or Tl can be too wide as well as too narrow.", "With spin–orbit coupling a gap in r²SCAN+rVV10 is usually too narrow, so it needn't be nearer the real one than the gap without."], "structure": {"cell": {"a": 12.125, "b": 11.966, "c": 7.199}, "sites": [["Li", "8d", 0.1186, 0, 0], ["Tl", "8b", 0.25, 0.25, 0.1128], ["Ge", "4a", 0, 0, 0.5897], ["Te", "8c", 0, 0.1702, 0.8169], ["Te", "8d", 0.1692, 0, 0.3675]], "relaxed_in": "r²SCAN+rVV10", "starting_structure": "a calculated one, made by putting other elements into a structure from the Materials Project or the Crystallography Open Database and relaxing it with the learned potential PET-OMat"}, "values": {"filled_shells": {"Tl 6s": {"electrons_per_atom": 1.9, "centre_eV": -4.83, "lower_mark_eV": -6.3, "upper_mark_eV": -1.1}, "Tl 6p": {"electrons_per_atom": 1.1, "centre_eV": null, "lower_mark_eV": null, "upper_mark_eV": -1.1}, "Ge 4s": {"electrons_per_atom": 1.4, "centre_eV": -9.13, "lower_mark_eV": -12.2, "upper_mark_eV": -6.6}, "Ge 4p": {"electrons_per_atom": 2.5, "centre_eV": null, "lower_mark_eV": null, "upper_mark_eV": -2.0}, "Te 5s": {"electrons_per_atom": 1.8, "centre_eV": -10.5, "lower_mark_eV": -12.0, "upper_mark_eV": -6.6}, "Te 5p": {"electrons_per_atom": 4.5, "centre_eV": -1.85, "lower_mark_eV": -4.6, "upper_mark_eV": -0.6}}, "shares_within_0.3_eV_of_the_valence_band_top_percent": {"Te 5p": 75, "Tl 6s": 22, "Tl 6p": 2, "the rest": 2}, "shares_within_0.3_eV_of_the_conduction_band_bottom_percent": {"Te 5p": 41, "Tl 6p": 29, "Ge 4s": 18, "Te 5s": 4, "Ge 4p": 1, "Tl 6s": 1, "the rest": 6}, "shares_of_the_highest_filled_state_percent": {"Te 5p": 72, "Tl 6s": 26, "the rest": 2}, "shares_of_the_lowest_empty_state_percent": {"Tl 6p": 38, "Te 5p": 34, "Ge 4s": 16, "Te 5s": 6, "Ge 4p": 1, "the rest": 5}}, "ground_state": {"method": "r²SCAN+rVV10", "program": "our DFT code", "energy_above_hull_meV_per_atom": 21, "magnetic_order": "none"}, "notes_on_the_results": {"notes": ["Part of Tl 6p lies far down, among the s bands, which pull its lower mark down to −10.9 eV, and can pull its centre too, which comes out at −3.62 eV, so neither is given as a value.", "Part of Ge 4p lies far down, among the s bands, which pull its lower mark down to −10.6 eV, and can pull its centre too, which comes out at −4.50 eV, so neither is given as a value."]}, "run_times": {"this_property": ["Our DFT code, r²SCAN+rVV10 single point with density of states (9 atoms, 6×6×6 k-mesh, 10×10×10 k-mesh for the density of states): 92 s on 16 vCPUs (Intel Xeon)."]}}